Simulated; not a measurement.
{"formula": "CuNiF6", "space_group": "R-3", "property": "surface energy and band edges", "of": {"face": "(1 0 -1 1)", "terminations": ["F, with F at 0.51 Å and Cu at 1.00 Å beneath it as cut", "F, with Ni at 0.50 Å beneath it as cut"]}, "method": {"name": "r²SCAN+U (U = 2.4 eV on Ni) on a slab", "program": "dft"}, "notes": ["Those differ slightly, which adds to the error of any difference between the runs, and can by itself fail a check.", "The cut breaks 9.0 Ni–F (1.89 Å) and 4.5 Cu–F (1.88 Å) bonds per nm², for the two new faces together.", "The slab's two sides differ, so its energy and stress are their means, and any pair of numbers is in the order of the terminations.", "With a U, the d or f electrons at a face may have several states, and no other was sought.", "The slab is bare and stoichiometric. A learned potential (PET-OMat) chose its cut.", "The remaining notes are on the crystal's structure and ground state.", "r²SCAN+U can choose the wrong magnetic order, or give one to a crystal that really has none."], "caution": "Some of these results are doubtful; see the notes after them.", "values": {"mean_surface_energy_J_per_m2": null, "ionisation_energy_eV": null, "electron_affinity_eV": null}, "structure": {"cell": {"a": 4.894, "c": 12.991}, "sites": [["Cu", "3a", 0, 0, 0], ["Ni", "3b", 0, 0, 0.5], ["F", "18f", -0.0011, 0.3724, 0.2499]], "relaxed_in": "r²SCAN+U (U = 2.4 eV on Ni)", "starting_structure": "a calculated one from the Materials Cloud three-dimensional crystals database, as copied in the data set Massive Atomic Diversity", "slab": {"atoms": 40, "thickness_A": 20.1, "surface_cell": {"a": 4.89, "b": 5.17, "gamma": 118.2}}}, "ground_state": {"method": "r²SCAN+U", "program": "dft", "energy_above_hull_meV_per_atom": 21, "magnetic_order": "ferrimagnetic", "kind_of_order_is_decided_in_this_method": false}, "notes_on_the_results": {"notes": ["As cut, the slab has an electric field inside, from a polar cut or from charge that passes between its sides, and it wasn't relaxed. Another termination of this face needn't have one. Such a field tilts a slab's levels, and makes its energy depend on its thickness. So its figures are unreliable, and none is given as a value.", "The remaining notes are on the crystal's structure and ground state.", "The crystal has moments on Cu, which has no U, and in our tests on such compounds the gap in r²SCAN+U was typically a third of HSE06's."], "on_the_method": {"known_error": "None applies, since it gives no value."}}, "run_times": {"this_property": ["The learned potential PET-OMat, first guess at the structure, which DFT may not use (8 atoms): 12 s on 4 vCPUs (AMD EPYC).", "The learned potential PET-OMat, screening and relaxations of candidate slabs, 3 runs (at most 96 atoms): from 57 s (1 face) to 5.9 min (14 faces) on 16 vCPUs (AMD EPYC), summing to 8.3 min.", "r²SCAN+U single point, 17 runs (spin-polarised): from 11 s (16 atoms, 90 k-points) to 47 min (40 atoms, 132 k-points, cell with vacuum) on 16 vCPUs (AMD EPYC), summing to 1.7 h.", "r²SCAN+U single point, 5 runs (spin-polarised): from 13 s (8 atoms, 150 k-points) to 52 s (16 atoms, 90 k-points) on 4 vCPUs (AMD EPYC), summing to 2.3 min.", "r²SCAN+U relaxation in a fixed cell, 12 runs (spin-polarised): from 13 s (8 atoms, 150 k-points, 5 steps) to 5.5 min (48 atoms, 32 k-points, cell with vacuum, 6 steps) on 16 vCPUs (AMD EPYC), summing to 25 min.", "r²SCAN+U single point (40 atoms, 20 k-points, spin-polarised, cell with vacuum): 26 min on 16 vCPUs (AMD EPYC).", "r²SCAN+U single point with band energies (40 atoms, 36 k-points, bands at 38 k-points, spin-polarised, cell with vacuum): 2.7 min on 16 vCPUs (AMD EPYC).", "r²SCAN+U single point with band energies (8 atoms, 98 k-points, bands at 1 k-point, spin-polarised): 8 s on 4 vCPUs (AMD EPYC).", "HSE06 single point with band energies, 3 runs (8 atoms, 98 k-points, spin-polarised): from 2.2 min (bands at 2 k-points) to 9.1 min (bands at 1 k-point) on 16 vCPUs (AMD EPYC), summing to 19 min.", "PBEsol+U single point, 6 runs (8 atoms, 3×3×3 k-mesh, spin-polarised): 4 to 32 s each on 4 vCPUs (AMD EPYC), summing to 87 s.", "PBEsol+U search for the lowest filling of the orbitals (8 atoms, 3×3×3 k-mesh, spin-polarised, light settings): 56 s on 4 vCPUs (AMD EPYC).", "HSE06 single point (24 atoms, 16 k-points, spin-polarised, cell with vacuum): 3.9 h on 16 vCPUs (AMD EPYC).", "Together these used 112 vCPU-hours.", "These runs were for 6 cuts of its faces together."]}}